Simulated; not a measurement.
{"formula": "La2Rh2GeSi", "space_group": "P4mm", "property": "orbital make-up of the electronic states", "method": {"name": "r²SCAN, with Löwdin's projections of the states", "program": "our DFT code", "known_error": "In our tests on 61 crystals, our DFT code and VASP agreed within 0.05 eV on a centre and 1 point on a share nine times in ten, but another choice of orbitals often changes a share by 10 to 60% of itself, and typically moves a centre by 0.1 eV, or by 0.3 for an early metal's d and 0.7 for a metal's p."}, "notes": ["Our DFT code projects the states on free atoms' orbitals, made orthogonal by Löwdin's method, and our own script averages over energy, so counts and shares are approximate.", "A shell's centre is the mean energy of the middle 80% of its filled states, over all its element's atoms, and its marks are the means around their 10% and 90% points. Its count includes its share of the bonds, so a formally empty shell has one too.", "Energies are from the Fermi level, and states are counted down to −12 eV, or −17 for La 5d, Ge 4s, Ge 4p and Si 3p. A shell may have gaps between its marks, so its centre is a mean and needn't be a level. Weight in a distant band can pull a mark far out, and the centre too.", "Densities of states are of both spins, and are converged to about 5%, except beside narrow peaks and in dips. Those at the Fermi level are averaged over about 0.1 eV, so beside a steep edge they take in its tail.", "The rest of the states lies in shells that aren't named, such as most elements' outer s, or in no orbital, as between the atoms. Most metals' empty p shells aren't projected on, so their neighbours' counts and shares take in part of that weight.", "The d shell of La is wide enough to take in part of the neighbours' states, so its weight in the filled states and at the Fermi level can be too high.", "The f shell of La is empty in the free atom, so its count is mixed in from other states, and its weight in the filled states and at the Fermi level depends much on the projection."], "structure": {"cell": {"a": 4.167, "c": 7.507}, "sites": [["La", "1a", 0, 0, 0], ["La", "1b", 0.5, 0.5, 0.3701], ["Rh", "2c", 0.5, 0, 0.6916], ["Ge", "1a", 0, 0, 0.4972], ["Si", "1b", 0.5, 0.5, 0.8607]], "relaxed_in": "r²SCAN", "starting_structure": "a calculated one from the Open Quantum Materials Database"}, "values": {"filled_shells": {"La 5d": {"electrons_per_atom": 2.3, "centre_eV": -2.29, "lower_mark_eV": -6.6, "upper_mark_eV": -0.6}, "La 4f": {"electrons_per_atom": 0.2, "centre_eV": -2.19, "lower_mark_eV": -5.2, "upper_mark_eV": -0.4}, "Rh 4d": {"electrons_per_atom": 8.3, "centre_eV": -3.35, "lower_mark_eV": -5.2, "upper_mark_eV": -1.8}, "Ge 4s": {"electrons_per_atom": 1.3, "centre_eV": -9.26, "lower_mark_eV": -9.9, "upper_mark_eV": -5.3}, "Ge 4p": {"electrons_per_atom": 2.7, "centre_eV": -3.25, "lower_mark_eV": -5.0, "upper_mark_eV": -1.0}, "Si 3p": {"electrons_per_atom": 2.7, "centre_eV": -3.39, "lower_mark_eV": -5.2, "upper_mark_eV": -1.1}}, "states_at_the_fermi_level_per_eV_per_atom": 0.45, "mean_states_per_eV_per_atom_in_ranges_from_the_fermi_level": {"−1.5 to 0 eV": 0.49, "−0.3 to 0 eV": 0.25, "0 to 0.3 eV": 1.47, "0 to 1.5 eV": 0.87}, "shares_at_the_fermi_level_percent": {"La 5d": 38, "Rh 4d": 31, "Ge 4p": 12, "Si 3p": 6, "La 4f": 4, "Ge 4s": 1, "the rest": 9}, "states_at_the_fermi_level_per_eV_per_atom_of_its_element": {"La 5d": 0.52, "La 4f": 0.049, "Rh 4d": 0.43, "Ge 4s": 0.016, "Ge 4p": 0.33, "Si 3p": 0.16}}, "ground_state": {"method": "r²SCAN", "program": "our DFT code", "energy_above_hull_meV_per_atom": 81, "magnetic_order": "none"}, "notes_on_the_results": {"notes": ["Within 1.5 eV of the Fermi level the density of states, per eV and atom and averaged over about 0.1 eV, is highest (1.84) at +0.20 eV. It stays above half of that from +0.08 to +0.42 eV. Within 1.5 eV of the Fermi level it is lowest (0.22) at −0.25 eV."]}, "run_times": {"this_property": ["Our DFT code, r²SCAN single point with density of states (6 atoms, 405 k-points, 2,304-point k-mesh for the density of states): 55 s on 4 vCPUs (AMD EPYC)."]}}